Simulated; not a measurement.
{"material": "Fm-3m HfO₂(110), distorted by relaxation, on Fm-3m Ag(110)", "what": "A dielectric film's permittivity, and the inverse capacitance of its ideal interface, calculated in r²SCAN+rVV10", "check_against_measurements": "The interface capacitance from this method failed its check against measurements, so it is only an ideal, abrupt interface's and shouldn't be taken for a real device's. On six measured capacitors it did worse than guessing, being about 60 m²/F too low for two of amorphous Al₂O₃, for which sapphire stood in, and from 7 too low to 9 too high for the others. The permittivities were far better than guessing, but also missed the bars that were set beforehand: the static one through a few crystals with soft modes, and the electronic one narrowly.", "cell": {"method": "Both lattices are from r²SCAN+rVV10 in VASP, and the electrode is strained to fit the film. This is the pair's smallest fit, whose faces needn't be those that would grow. The learned potential PET-MAD, with D3's dispersion, relaxed 32 placings and chose the endings and how the two lie. r²SCAN+rVV10 in our DFT code then relaxed the stack to 0.01 eV/Å, within any symmetry that it nearly had, and with the electrode's last 3 Å held where that potential left it. The DFT runs have no spin. It wasn't searched for unstable modes, and nothing tests whether the two would react.", "film": {"bulk_lattice_lengths_A": [5.038, 5.038, 5.038], "atoms": 72, "thickness_between_outer_atoms_A": 21.3, "plane_at_the_interface_before_relaxing": "2 Hf and 4 O"}, "electrode": {"bulk_lattice_lengths_A": [4.083, 4.083, 4.083], "atoms": 21, "thickness_between_outer_atoms_A": 8.6, "plane_at_the_interface_before_relaxing": "3 Ag", "strain_in_the_plane": "+0.8% and +0.8%"}, "shortest_distance_across": "2.33 Å, from the electrode's Ag to the film's O"}, "warnings": ["Some of these results are doubtful; see the notes after them."], "definitions": "The permittivity is along the film's normal. For a film of thickness t, 1/C per area is t/(ε ε₀) plus this one interface's inverse capacitance, and a capacitor's other interface adds its own. t counts from where the film would begin if all its atoms had the density of its middle, and each Å by which that plane is moved into the film adds 11.29/ε m²/F. A negative value only means that the film acts thinner than t. The added oxide thickness is the same quantity in Å of SiO₂. The electrode's imperfect screening is included. A small part of that, the Fermi level's rise within its bands, was worked out from its levels outside the program. Here t counts from 1.26 Å above the electrode's highest atom. Our DFT code's own output counts t from the input's dielectric_boundary, midway between the two sides, and lacks that small part, so it prints another value.", "with_relaxed_ions": {"method": "r²SCAN+rVV10, on 5×4 k-points with 0.15 eV of Gaussian smearing. A charged sheet over the film draws in 3×10¹² electrons per cm², and the values come from a straight line through the potential's change in the film. The ions relax in its field, at 0 K, with the film free along its normal and in shear but clamped in its plane. Constant forces cancel those that the first relaxation left.", "program": "Our DFT code (PAW, 500 eV)", "known_error": "The permittivity was a median of 4% from measurements at room temperature, on 39 crystals, but four of the five measured above 30 came out 18 to 110% too high. The inverse capacitance failed its check, and in trials on about 40 stacks a thicker film, a tighter relaxation or an electrode's finer k-mesh moved it by up to 0.8 m²/F, but for one that then fell into another structure.", "warnings": ["Some of these results are doubtful; see the notes after them."], "errors_from_the_lines_bend_and_any_leak_alone": {"permittivity": 0.7, "inverse_capacitance_m2_per_F": 0.07}, "static_permittivity": 35.5, "inverse_interface_capacitance_m2_per_F": 1.6, "added_oxide_thickness_A": 0.6, "notes_on_the_results": {"warnings": ["The gate stack's results may be inaccurate because the permittivity varies by 1.9% near the middle of the film. Use a thicker film of one material.", "So high a permittivity rests on a soft mode, and is very sensitive to the lattice and the temperature."]}}, "with_frozen_ions": {"method": "r²SCAN+rVV10, on 5×4 k-points with 0.15 eV of Gaussian smearing. A charged sheet over the film draws in 3×10¹² electrons per cm², and the values come from a straight line through the potential's change in the film. The ions are frozen.", "program": "Our DFT code (PAW, 500 eV)", "known_error": "The permittivity was 5% too high on average, against 36 measured crystals. This inverse capacitance wasn't compared with measurements. A k-mesh twice as fine moved it by up to 0.3 m²/F on ten electrodes. VASP repeated it within 0.5 on five of the six stacks that had a value in both codes.", "errors_from_the_lines_bend_and_any_leak_alone": {"permittivity": 0.02, "inverse_capacitance_m2_per_F": 0.09}, "electronic_permittivity": 4.68, "inverse_interface_capacitance_m2_per_F": 1.1, "added_oxide_thickness_A": 0.4}, "bulk_crystal": {"method": "The dielectric response of the film's bulk crystal in r²SCAN+rVV10, along the film's normal, at 0 K and in a fixed cell", "program": "our DFT code", "known_error": "Against measurements, the electronic value was 5% too high on average (41 crystals). The static one was a median of 5% off (43), but up to 60% too high where a mode is soft, and over three times too high in rutile.", "pressure_at_this_lattice_GPa": 1.4, "static_permittivity": 31.9, "electronic_permittivity": 4.93}, "structure": {"about": "As relaxed above. The first 72 atoms are the film's.", "cell_in_the_plane_A": [[0.0, 5.038], [-7.125, 0.0]], "symbols": "Hf O O Hf O O Hf O O Hf O O Hf O O Hf O O Hf O O Hf O O Hf O O Hf O O Hf O O Hf O O Hf O O Hf O O Hf O O Hf O O Hf O O Hf O O Hf O O Hf O O Hf O O Hf O O Hf O O Hf O O Ag Ag Ag Ag Ag Ag Ag Ag Ag Ag Ag Ag Ag Ag Ag Ag Ag Ag Ag Ag Ag", "positions_A": "-2.07 2.80 36.83; -3.55 4.14 37.26; -7.47 1.86 37.60; -7.50 5.01 35.00; -1.93 1.39 35.34; -2.35 3.88 34.99; -2.19 2.50 33.33; -7.42 3.52 33.62; -3.86 1.07 33.62; -3.98 -0.02 31.69; -2.46 1.36 31.37; -1.96 3.83 31.68; -2.27 2.66 29.71; -3.84 4.09 29.87; -0.35 1.58 29.93; -4.07 0.19 27.93; -2.05 1.41 28.02; -2.50 3.91 27.64; -2.36 2.57 26.11; -4.29 3.66 25.75; -3.91 1.19 26.14; -4.17 -0.11 24.15; -2.52 1.05 23.88; -2.18 3.62 24.33; -2.44 2.48 22.45; -4.00 3.83 22.40; -4.43 1.33 22.20; -4.27 0.19 20.48; -2.34 1.52 20.66; -2.59 4.11 20.15; -2.49 2.64 18.77; -4.53 3.69 18.50; -4.00 1.19 18.62; -4.07 4.97 16.91; -2.48 0.98 16.33; -2.44 3.63 17.02; -5.87 2.70 36.82; -7.54 4.12 36.75; -4.03 1.73 36.93; -3.87 5.25 35.60; -6.02 1.46 35.20; -5.47 3.98 35.20; -5.71 2.45 33.32; -4.03 3.49 32.98; -7.66 1.10 33.14; -0.43 0.14 31.34; -5.56 1.30 31.61; -5.98 3.84 31.41; -5.82 2.74 29.65; -0.68 4.05 29.47; -4.15 1.63 29.35; -0.50 0.05 27.69; -6.08 1.43 27.67; -5.69 3.99 28.04; -5.92 2.44 25.88; -0.37 3.74 26.17; -0.81 1.21 25.78; -0.60 -0.03 24.09; -5.83 1.01 24.45; -6.16 3.59 23.94; -6.01 2.65 22.12; -0.91 3.82 22.11; -0.41 1.27 22.43; -7.80 0.12 20.47; -6.13 1.54 20.21; -5.94 4.16 20.80; -6.10 2.38 18.25; -7.62 3.76 18.84; -0.94 1.23 18.51; -0.75 4.87 17.00; -5.96 0.80 16.97; -6.60 3.36 16.54; -1.16 0.88 6.00; -1.16 3.40 7.30; -1.16 0.89 8.80; -1.17 3.41 10.19; -1.17 0.91 11.60; -1.17 3.47 13.07; -1.16 0.96 14.32; -3.54 2.56 6.00; -3.54 0.05 7.30; -3.53 2.57 8.80; -3.54 0.04 10.24; -3.54 2.54 11.69; -3.59 0.02 13.17; -3.54 2.60 14.56; -5.91 4.24 6.00; -5.91 1.72 7.30; -5.91 4.25 8.80; -5.90 1.73 10.21; -5.92 4.22 11.64; -5.90 1.69 13.12; -5.92 4.19 14.48"}, "notes_on_the_results": {"warnings": ["In the film's middle, bonds have changed by 0.17 Å rms and the spacing by +3.5%. So it is no longer quite the named crystal."]}, "run_times": ["structure search with the learned potential PET-MAD and D3 (93 atoms): 154 s on 16 vCPUs (Intel Xeon).", "r²SCAN+rVV10 relaxation of the stack in our DFT code (93 atoms): 1,492 s on 16 vCPUs (AMD EPYC).", "r²SCAN+rVV10 gating of the stack with frozen ions in our DFT code (93 atoms): 671 s on 16 vCPUs (AMD EPYC).", "r²SCAN+rVV10 gating of the stack with relaxed ions in our DFT code (93 atoms): 3,037 s on 32 vCPUs (AMD EPYC).", "r²SCAN+rVV10 dielectric response of the bulk crystal in our DFT code (3 atoms): 16 s on 16 vCPUs (AMD EPYC)."]}